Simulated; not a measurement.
{"material": "amorphous Zn₀.₆Sc₀.₄O₁.₀₃N₀.₁₁ on GaN", "family": "amorphous insulators on GaN and silicon carbide", "design": {"channel": "GaN", "host": "Zn", "guest": "Sc", "share": 0.4, "nitrogen": 0.1}, "what": "one cell of amorphous Zn₀.₆Sc₀.₄O₁.₀₃N₀.₁₁", "formula": "Sc23Zn35N7O59", "method": "Quenched from the melt with the learned potential PET-MAD, which also gave the vibrations, and relaxed with its cell in r²SCAN (our DFT code). The gap with vibrations is from one snapshot, so its difference from the gap at rest is noisy. A gap is at Γ. It passes over one filled level for every 20 anions, and up to as many empty ones that are spread over fewer than ten atoms. The optical permittivity is from r²SCAN in VASP.", "check_against_measurements": {"summary": "Barriers for holes were compared with 18 photoemission values from three groups, mostly of simple oxides on GaN. A change of insulator within one group's values was 0.63 eV off, against 1.03 eV for predicting no change, but among the metal oxides alone it was hardly better than predicting no change. Barriers for electrons failed the same check (1.6 eV off, no better than no change), and oxynitrides, the interface's own dipole and the other properties are unchecked.", "properties": {"barrier for holes": {"bar": "missed, with an error in a change of 0.63 eV, where 0.5 was allowed and predicting no change gives 1.03", "least_change_taken_as_resolved": "0.65 eV"}}, "failed": {"barrier for electrons": "an error in a change of 1.63 eV, against a bar of 0.50 and 1.60 for predicting no change"}}, "known_limit": "Against 12 measured cases on GaN and SiC, ten of this method's conduction edges were within about 0.8 eV, as often high as low. MgO's was about 3 eV too low, and that of an oxide of Al and Ti 1.5 eV too high. So a change in the barrier for electrons between insulators was no better than predicting none.", "caveats": ["By our own rule, a cell is partly crystallised if its cations' strongest Bragg peak is over half a perfect crystal's. Glassy ones have 0.15 to 0.4 of it, and some lie between.", "The hybrid's gaps of these glasses can miss those of real films by about 2 eV either way. Silica's is 9.9 eV against a measured 8.9 (Afanas'ev and Stesmans, 2000), and MgO's barriers on GaN are 2.3 eV for holes and 0.1 for electrons, against a measured 1.2 and 2.8 (Supardan and colleagues, 2019)."], "quench_ps": 14.4, "partly_crystallised": false, "density_g_cm3": 4.631, "optical_permittivity_zz": 4.357, "gap_ev": {"r2scan": 2.312, "hse06": 3.264, "dielectric_dependent_pbe0": 3.821, "dielectric_dependent_pbe0_with_vibrations": 3.658}, "cations": {"Sc": {"anions_around": 5.652, "median_bond_angstrom": 2.1}, "Zn": {"anions_around": 3.857, "median_bond_angstrom": 1.988}}, "largest_force_left_ev_angstrom": 0.042, "structure_from_learned_potential": {"lattice_angstrom": [[11.614, 0.0, 0.0], [0.0, 11.614, 0.0], [0.0, 0.0, 11.614]], "sites_fractional": [["Sc", 0.3108, 0.6167, 0.4808], ["Sc", 0.8864, 0.7302, 0.7182], ["O", 0.9064, 0.9395, 0.9658], ["Sc", 0.0537, 0.3139, 0.747], ["N", 0.2896, 0.0671, 0.39], ["O", 0.5883, 0.637, 0.6865], ["O", 0.6637, 0.3064, 0.6739], ["Zn", 0.4404, 0.7764, 0.3253], ["Zn", 0.0452, 0.9255, 0.5689], ["O", 0.1152, 0.9006, 0.4158], ["Zn", 0.021, 0.1911, 0.5242], ["O", 0.1671, 0.2301, 0.6037], ["Sc", 0.531, 0.404, 0.6008], ["O", 0.4845, 0.6507, 0.4408], ["N", 0.1865, 0.9397, 0.6703], ["O", 0.1942, 0.1267, 0.159], ["Sc", 0.5945, 0.7205, 0.841], ["Zn", 0.8689, 0.6275, 0.2049], ["O", 0.4836, 0.8461, 0.7416], ["Zn", 0.856, 0.1171, 0.3886], ["O", 0.0231, 0.1708, 0.3518], ["O", 0.9963, 0.6242, 0.8034], ["Zn", 0.3801, 0.1632, 0.4932], ["O", 0.368, 0.4951, 0.5978], ["Zn", 0.5182, 0.0126, 0.713], ["Zn", 0.5456, 0.4757, 0.9065], ["O", 0.8294, 0.8929, 0.7225], ["O", 0.0628, 0.7341, 0.0325], ["Sc", 0.283, 0.8972, 0.4865], ["O", 0.1145, 0.6025, 0.5052], ["O", 0.1426, 0.6017, 0.25], ["Sc", 0.0629, 0.8989, 0.0549], ["Sc", 0.5149, 0.7656, 0.5829], ["Zn", 0.6473, 0.6908, 0.3891], ["O", 0.0634, 0.1625, 0.8416], ["Sc", 0.9507, 0.6431, 0.4711], ["O", 0.5821, 0.647, 0.0003], ["O", 0.4293, 0.7167, 0.1649], ["Zn", 0.7765, 0.9795, 0.8481], ["Zn", 0.7051, 0.3084, 0.8431], ["O", 0.7638, 0.9807, 0.3509], ["O", 0.7806, 0.6902, 0.8569], ["Zn", 0.3353, 0.8581, 0.1161], ["Sc", 0.2832, 0.3814, 0.0693], ["O", 0.5987, 0.8215, 0.2759], ["Sc", 0.8631, 0.5359, 0.8992], ["O", 0.9421, 0.7943, 0.5604], ["Zn", 0.3798, 0.3537, 0.3507], ["O", 0.4506, 0.9871, 0.1331], ["Zn", 0.1917, 0.1315, 0.9858], ["N", 0.7657, 0.1489, 0.8457], ["O", 0.8704, 0.5856, 0.6141], ["Zn", 0.8594, 0.8686, 0.2698], ["Zn", 0.5678, 0.0201, 0.4648], ["O", 0.2292, 0.5417, 0.9976], ["Sc", 0.13, 0.0322, 0.3037], ["O", 0.2214, 0.6664, 0.7699], ["O", 0.4585, 0.8957, 0.4699], ["O", 0.1893, 0.884, 0.187], ["Sc", 0.7549, 0.434, 0.3445], ["Sc", 0.793, 0.9209, 0.5552], ["Sc", 0.3111, 0.8117, 0.7635], ["O", 0.4366, 0.4626, 0.0482], ["Zn", 0.0926, 0.5794, 0.096], ["O", 0.9551, 0.3792, 0.8797], ["Zn", 0.7133, 0.144, 0.6831], ["Sc", 0.329, 0.5137, 0.7644], ["O", 0.7068, 0.0779, 0.1084], ["O", 0.1179, 0.3805, 0.163], ["Zn", 0.1287, 0.6654, 0.9018], ["O", 0.7053, 0.5906, 0.2705], ["O", 0.9448, 0.3091, 0.6182], ["O", 0.4545, 0.3853, 0.7741], ["O", 0.4379, 0.6135, 0.8475], ["N", 0.476, 0.2971, 0.4713], ["O", 0.775, 0.2611, 0.4191], ["O", 0.9262, 0.0473, 0.538], ["O", 0.2876, 0.2602, 0.9451], ["O", 0.7111, 0.4614, 0.8882], ["O", 0.3339, 0.7505, 0.5962], ["Zn", 0.7931, 0.3415, 0.5705], ["Zn", 0.9122, 0.1936, 0.9128], ["O", 0.3791, 0.2898, 0.1988], ["Zn", 0.0969, 0.0043, 0.7989], ["Zn", 0.9699, 0.3754, 0.0519], ["Zn", 0.7687, 0.2493, 0.154], ["O", 0.9476, 0.7333, 0.3157], ["O", 0.7851, 0.7703, 0.1401], ["O", 0.9784, 0.9705, 0.1986], ["Zn", 0.7114, 0.5983, 0.5946], ["Zn", 0.2429, 0.094, 0.6555], ["O", 0.6773, 0.4651, 0.499], ["O", 0.2813, 0.7569, 0.3759], ["O", 0.649, 0.8784, 0.9261], ["O", 0.3615, 0.8118, 0.9516], ["O", 0.5581, 0.2762, 0.96], ["Zn", 0.6359, 0.1226, 0.9627], ["O", 0.696, 0.7701, 0.5219], ["Zn", 0.5384, 0.3473, 0.1179], ["Zn", 0.8008, 0.804, 0.9812], ["Sc", 0.6212, 0.6969, 0.1545], ["Sc", 0.0975, 0.4624, 0.3239], ["O", 0.5371, 0.0987, 0.321], ["O", 0.1711, 0.4376, 0.7174], ["Zn", 0.4887, 0.9265, 0.9616], ["N", 0.917, 0.2186, 0.0877], ["Sc", 0.3682, 0.1132, 0.2337], ["O", 0.4972, 0.068, 0.875], ["Sc", 0.128, 0.7674, 0.2982], ["Sc", 0.4281, 0.2287, 0.8453], ["Zn", 0.2416, 0.3755, 0.5663], ["Sc", 0.3945, 0.6362, 0.0153], ["N", 0.6585, 0.3378, 0.2269], ["O", 0.9219, 0.5355, 0.0707], ["O", 0.2483, 0.4366, 0.4067], ["O", 0.1682, 0.9744, 0.9447], ["O", 0.3988, 0.1395, 0.6761], ["Sc", 0.6176, 0.9847, 0.2235], ["N", 0.648, 0.0205, 0.6039], ["Zn", 0.0522, 0.2222, 0.1926], ["O", 0.9245, 0.4932, 0.3539], ["Zn", 0.8726, 0.0493, 0.0933], ["Zn", 0.0977, 0.585, 0.6717], ["Zn", 0.6045, 0.2514, 0.367]]}, "structure_after_r2scan": {"lattice_angstrom": [[11.301, 0.02, -0.068], [0.02, 11.907, -0.145], [-0.068, -0.145, 11.632]], "sites_fractional": [["Sc", 0.3379, 0.6174, 0.4948], ["Sc", 0.8126, 0.7214, 0.6781], ["O", 0.9069, 0.9421, 0.9698], ["Sc", 0.0533, 0.3156, 0.7519], ["N", 0.29, 0.0456, 0.3755], ["O", 0.6293, 0.6768, 0.6905], ["O", 0.6563, 0.2869, 0.6963], ["Zn", 0.4538, 0.7762, 0.3342], ["Zn", 0.0435, 0.9178, 0.5686], ["O", 0.1146, 0.8895, 0.4134], ["Zn", 0.025, 0.1889, 0.5251], ["O", 0.1883, 0.2276, 0.5748], ["Sc", 0.5074, 0.355, 0.6236], ["O", 0.5124, 0.6553, 0.4608], ["N", 0.1959, 0.9508, 0.6593], ["O", 0.1942, 0.1154, 0.1603], ["Sc", 0.5976, 0.7309, 0.853], ["Zn", 0.877, 0.6139, 0.2], ["O", 0.4882, 0.8611, 0.755], ["Zn", 0.8584, 0.1146, 0.3889], ["O", 0.0256, 0.1593, 0.3526], ["O", 0.9524, 0.6053, 0.7406], ["Zn", 0.3247, 0.1707, 0.4678], ["O", 0.3792, 0.4913, 0.6113], ["Zn", 0.5115, 0.0262, 0.7328], ["Zn", 0.5546, 0.4683, 0.9278], ["O", 0.807, 0.8853, 0.7207], ["O", 0.0519, 0.739, 0.9873], ["Sc", 0.2821, 0.8928, 0.4914], ["O", 0.1125, 0.597, 0.4814], ["O", 0.1512, 0.6056, 0.2137], ["Sc", 0.0676, 0.8964, 0.0467], ["Sc", 0.5321, 0.8006, 0.592], ["Zn", 0.681, 0.7078, 0.3928], ["O", 0.0725, 0.1647, 0.8362], ["Sc", 0.9445, 0.6523, 0.456], ["O", 0.5789, 0.6369, 0.9969], ["O", 0.4337, 0.7118, 0.1691], ["Zn", 0.7785, 0.9731, 0.855], ["Zn", 0.7158, 0.302, 0.8593], ["O", 0.7745, 0.9763, 0.3529], ["O", 0.7848, 0.6929, 0.8632], ["Zn", 0.3447, 0.8519, 0.1271], ["Sc", 0.2843, 0.3866, 0.074], ["O", 0.6085, 0.8187, 0.2765], ["Sc", 0.863, 0.5376, 0.8872], ["O", 0.9404, 0.7863, 0.5651], ["Zn", 0.3847, 0.3513, 0.3451], ["O", 0.4555, 0.9805, 0.1404], ["Zn", 0.1913, 0.1321, 0.9907], ["N", 0.7718, 0.1422, 0.8608], ["O", 0.7971, 0.5915, 0.5156], ["Zn", 0.8644, 0.8629, 0.2633], ["Zn", 0.5381, 0.0485, 0.4753], ["O", 0.2418, 0.5308, 0.9725], ["Sc", 0.1244, 0.0181, 0.2985], ["O", 0.197, 0.6649, 0.7526], ["O", 0.4606, 0.9001, 0.4685], ["O", 0.1874, 0.8676, 0.1823], ["Sc", 0.7572, 0.4479, 0.3678], ["Sc", 0.7868, 0.941, 0.5556], ["Sc", 0.3258, 0.7854, 0.7771], ["O", 0.4423, 0.4694, 0.0633], ["Zn", 0.1045, 0.5972, 0.0531], ["O", 0.9606, 0.3789, 0.8818], ["Zn", 0.7122, 0.1314, 0.7035], ["Sc", 0.3145, 0.5155, 0.7819], ["O", 0.711, 0.0847, 0.1266], ["O", 0.1262, 0.3761, 0.1679], ["Zn", 0.0587, 0.6979, 0.8347], ["O", 0.7067, 0.5915, 0.2755], ["O", 0.9429, 0.3024, 0.6227], ["O", 0.4453, 0.3952, 0.8049], ["O", 0.4216, 0.6425, 0.8311], ["N", 0.4519, 0.2746, 0.4744], ["O", 0.7778, 0.2533, 0.4283], ["O", 0.9323, 0.0482, 0.5446], ["O", 0.2833, 0.2614, 0.9582], ["O", 0.7155, 0.4584, 0.8801], ["O", 0.3501, 0.7524, 0.6034], ["Zn", 0.7791, 0.3194, 0.5835], ["Zn", 0.9245, 0.1916, 0.9205], ["O", 0.3828, 0.2851, 0.1947], ["Zn", 0.1137, 0.0092, 0.792], ["Zn", 0.9737, 0.3799, 0.0574], ["Zn", 0.7761, 0.2579, 0.1704], ["O", 0.9559, 0.7305, 0.3061], ["O", 0.7918, 0.7586, 0.1396], ["O", 0.9784, 0.9642, 0.192], ["Zn", 0.6291, 0.5707, 0.5673], ["Zn", 0.2608, 0.1013, 0.6625], ["O", 0.6425, 0.4212, 0.5167], ["O", 0.294, 0.7448, 0.3834], ["O", 0.6513, 0.8757, 0.9434], ["O", 0.3658, 0.8108, 0.9615], ["O", 0.574, 0.283, 0.9775], ["Zn", 0.643, 0.1252, 0.9807], ["O", 0.7005, 0.8003, 0.523], ["Zn", 0.5426, 0.3545, 0.1358], ["Zn", 0.8151, 0.8017, 0.986], ["Sc", 0.6253, 0.6911, 0.1567], ["Sc", 0.1104, 0.4834, 0.313], ["O", 0.5417, 0.1034, 0.3216], ["O", 0.1672, 0.4347, 0.7027], ["Zn", 0.4888, 0.9314, 0.9708], ["N", 0.9236, 0.2246, 0.0935], ["Sc", 0.3715, 0.1085, 0.2297], ["O", 0.4981, 0.0742, 0.8978], ["Sc", 0.1407, 0.7559, 0.2978], ["Sc", 0.4316, 0.2364, 0.87], ["Zn", 0.2488, 0.3829, 0.5567], ["Sc", 0.3945, 0.6371, 0.0145], ["N", 0.6649, 0.3482, 0.2468], ["O", 0.9335, 0.539, 0.0569], ["O", 0.2653, 0.4513, 0.4009], ["O", 0.1691, 0.9792, 0.9429], ["O", 0.4044, 0.1684, 0.7082], ["Sc", 0.6262, 0.9843, 0.2359], ["N", 0.6316, 0.0261, 0.609], ["Zn", 0.0629, 0.2243, 0.2028], ["O", 0.9306, 0.4944, 0.3297], ["Zn", 0.8783, 0.0571, 0.0963], ["Zn", 0.0912, 0.5726, 0.6437], ["Zn", 0.6046, 0.2556, 0.3763]]}, "run_times": ["r²SCAN and HSE06 on the channel's crystal in our DFT code (4 atoms): 11 s on 16 vCPUs (Intel Xeon).", "melt, quench and vibrations of the glass with PET-MAD, 6 runs (124 atoms): 908 to 1,030 s each on 4 vCPUs (Intel Xeon).", "r²SCAN relaxation of the glass in our DFT code, 6 runs (124 atoms): 237 to 978 s each on 16 vCPUs (Intel Xeon).", "levels of the glass in our DFT code, once with HSE06 and twice with dielectric-dependent PBE0, 6 runs (124 atoms): 455 to 862 s each on 16 vCPUs (AMD EPYC, Intel Xeon).", "melt and quench of the insulator on the channel with PET-MAD, 10 runs (305 atoms): 1,320 to 2,034 s each on 16 vCPUs (AMD EPYC).", "r²SCAN relaxation of the stack in our DFT code, 10 runs (395 atoms): 341 to 749 s each on 16 vCPUs (AMD EPYC, Intel Xeon)."]}